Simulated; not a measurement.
{"formula": "Cs2VBr5Cl", "space_group": "Fmm2", "property": "relaxed structure and formation energy", "method": {"name": "r²SCAN+U+rVV10 (U = 1 eV on V)", "program": "dft", "known_error": "On oxides and halides with a U in our tests, it missed measured formation enthalpies by 0.03 eV per atom and volumes by 2% on average. Its competing phases and elements may have used any of our builds. Put on one zero, their energies agreed within 0.13 meV per atom in nine of ten, but about one magnetic run in fifty ended in another state."}, "notes": ["A learned potential took the relaxation's first steps, and DFT finished it. No distortion of lower symmetry was looked for, except any that an order of spins or orbitals brings, so the crystal may be unstable against one.", "The hull is built from a list of measured and predicted phases of these elements, in the same method. Most of those were relaxed by a learned potential and then loosely by DFT, which in a few left the potential's cell as it was.", "The energies of the metals with a U, and of O₂, F₂ and Cl₂, each have a shift that is fitted to measured formation enthalpies.", "A label such as Br1 counts that element's sites, in the structure's order.", "The formation energy is relative to bcc Cs, V's fitted energy, solid Br₂ and Cl₂'s fitted energy.", "In our tests on five chlorides and bromides, the gap in r²SCAN with a U was up to 1.5 eV too narrow.", "r²SCAN+U+rVV10 can choose the wrong magnetic order, or give one to a crystal that really has none.", "A U can give moments to a compound with one d electron that really has none, as it does the metal SrVO₃, and VO₂, whose ions really pair.", "With a U, an order of the d orbitals can distort a crystal far more than it really does."], "caution": "Some of these results are doubtful; see the notes after them.", "structure": {"cell": {"a": 10.457, "b": 10.623, "c": 10.46}, "sites": [["Cs", "8b", 0.25, 0.25, 0], ["V", "4a", 0, 0, 0.2475], ["Br", "4a", 0, 0, 0.4852], ["Br", "8c", 0, 0.2363, 0.2497], ["Br", "8d", 0.238, 0, 0.2502], ["Cl", "4a", 0, 0, 0.0277]], "relaxed_in": "r²SCAN+U+rVV10 (U = 1 eV on V)", "before_relaxation": {"source": "a calculated one from the Alexandria database", "space_group": "I4mm", "cell": {"a": 7.723, "c": 10.929}, "sites": [["Cs", "4b", 0, 0.5, 0], ["V", "2a", 0, 0, 0.2477], ["Br", "2a", 0, 0, 0.4772], ["Br", "8c", 0.2298, 0.2298, 0.2498], ["Cl", "2a", 0, 0, 0.0364]]}}, "values": {"formation_energy_eV_per_atom": -1.512, "energy_above_hull_meV_per_atom": 8, "band_gap_eV": 0.73, "gap_is_direct": false, "least_direct_gap_eV": 0.88, "density_g_per_cm3": 4.3, "volume_Å3_per_atom": 32.28, "magnetic_order": "ferromagnetic", "kind_of_order_is_decided_in_this_method": false, "net_moment_μB_per_formula_unit": 1.0, "dimensions_of_bonding": 3, "is_polar": true, "nearest_neighbours_Å": {"V–Cl": 2.3, "V–Br": 2.49, "Cs–Br": 3.7}, "neighbours": {"Cs": "10 Br (4 at 3.70 and 6 at 3.73 Å) and 2 Cl at 3.74 Å [CsBr₁₀Cl₂ cuboctahedron]", "V": "1 Cl at 2.30 Å and 5 Br (3 at 2.49 and 2 at 2.51 Å) [VClBr₅ octahedron]", "Br1": "1 V at 2.49 Å and 4 Cs at 3.73 Å", "Br2": "1 V at 2.51 Å and 4 Cs at 3.70 Å", "Br3": "1 V at 2.49 Å and 4 Cs at 3.73 Å", "Cl": "1 V at 2.30 Å and 4 Cs at 3.74 Å"}, "lowest_mixture_of_other_formulas": [{"formula": "Cs3V2Br9", "space_group": "P6_3/mmc", "share_of_atoms": 0.605, "formation_energy_eV_per_atom": -1.555, "structure_is_by_analogy": true}, {"formula": "CsBr3", "space_group": "Pnma", "share_of_atoms": 0.222, "formation_energy_eV_per_atom": -1.102, "structure_is_from": "the Materials Project"}, {"formula": "Cs3V2Cl9", "space_group": "P6_3/mmc", "share_of_atoms": 0.173, "formation_energy_eV_per_atom": -1.935, "structure_is_from": "the Materials Project"}], "energy_above_that_mixture_meV_per_atom": 8}, "notes_on_the_results": {"notes": ["The crystal's relaxation began in space group I4mm with 9 atoms in the primitive cell, and didn't keep that symmetry.", "No other structure of this formula was found to lie lower.", "The magnetic order is undecided, since the lowest states are too close to rank with confidence. The spins lie 7.4 Å or more apart and hardly couple, so they would be paramagnetic at all but the lowest temperatures.", "The gap depends on the order: in r²SCAN+U+rVV10 and on the same k-points, another state, with opposed spins and no net moment, has a gap that is 0.14 eV wider.", "Occupations of the d shells' natural orbitals, out of 1 for each spin, with U = 1 eV on V: V, majority 0.99, 0.46, 0.43, 0.21, 0.20 and minority 0.36, 0.35, 0.15 × 2, 0.10.", "The electrons with a U may settle in several states, and this is the lowest that a search found in this cell. The orbitals with a U have less symmetry than the starting structure, and the atoms were free to follow.", "The band gap runs from the top of the valence bands at Γ in the minority spin to the bottom of the conduction bands at the zone-boundary point k = (0, 1, 0) in the other. The least direct gap within one spin lies at the zone-boundary point k = (0, 1, 0). Here k is in the reciprocal axes of the conventional cell."]}, "run_times": {"relaxation_and_ground_state": ["The learned potential PET-OMat, first guess at the structure, which DFT may not use (9 atoms): 8 s on 4 vCPUs (AMD EPYC).", "r²SCAN+U+rVV10 single point, 8 runs (9 atoms): from 18 s to 51 s (both of those: 3×3×3 k-mesh, spin-polarised) on 4 vCPUs (Intel Xeon), summing to 4.3 min.", "r²SCAN+U+rVV10 single point, 5 runs (spin-polarised): from 11 s (18 atoms, 32 k-points, light settings) to 25 s (9 atoms, 128 k-points) on 16 vCPUs, summing to 98 s.", "r²SCAN+U+rVV10 search for the lowest filling of the orbitals, 3 runs (9 atoms, 2×2×2 k-mesh, spin-polarised, light settings): 37 s to 3.3 min each on 4 vCPUs, summing to 6.5 min.", "r²SCAN+U+rVV10 relaxation, 6 runs (spin-polarised): from 19 s (9 atoms, 128 k-points, 2 steps) to 77 s (9 atoms, 75 k-points, 7 steps) on 16 vCPUs, summing to 3.8 min.", "r²SCAN+U+rVV10 single point with band energies, 3 runs (9 atoms, 128 k-points, spin-polarised): from 12 s (bands at 20 k-points) to 26 s (bands at 144 k-points) on 16 vCPUs (AMD EPYC), summing to 50 s.", "Together these used 2.4 vCPU-hours."]}}